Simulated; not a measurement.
{"formula": "ThPtGa", "space_group": "P-62m", "property": "dilute substitutional solute", "of": {"solute": "Mn"}, "method": {"name": "r²SCAN supercell, relaxed in a fixed cell and corrected for its strain", "program": "dft", "known_error": "In pure non-magnetic metals, plain r²SCAN missed 22 measured heats of solution by 0.13 eV on average and up to 0.5, 32 changes of volume by 0.6 Å³ and up to 3.8, with transition metals' the worst, and 18 bindings with a vacancy by 0.07 eV and up to 0.2, and all three heats at saturation were 0.3 to 0.7 eV too high; no compound was checked."}, "notes": ["One atom of Mn took the place of one of Ga or Pt or Th in a supercell of 54 atoms that repeats every 11.0 Å, and the atoms were relaxed in the fixed cell. Each of four unlike sites was calculated.", "An element's sites are numbered in the order in which the structure lists them.", "The values leave out spin–orbit coupling."], "caution": "The crystal's structure or ground state is in some doubt; see the notes after the results.", "structure": {"cell": {"a": 7.347, "c": 4.092}, "sites": [["Th", "3f", 0.4146, 0, 0], ["Pt", "1a", 0, 0, 0], ["Pt", "2d", "1/3", "2/3", 0.5], ["Ga", "3g", 0.7609, 0, 0.5]], "relaxed_in": "r²SCAN", "starting_structure": "a calculated one from the Materials Project"}, "values": {"replaces": "Ga", "heat_of_solution_from_its_element_eV": 0.12, "chemical_potential_of_the_replaced_atom_for_that_heat_from_its_element_eV": -0.79, "heat_of_solution_at_saturation_eV": 0.14, "change_of_volume_Å3_per_solute_atom": 1.8, "solute_moment_μB": 4.2}, "ground_state": {"method": "r²SCAN", "program": "dft", "energy_above_hull_meV_per_atom": 0, "magnetic_order": "none"}, "notes_on_the_results": {"notes": ["Its heat of solution on Ga is 0.12 eV, counted from antiferromagnetic δ-Mn (space group Im-3m, lower in r²SCAN than its usual form). That is for the growth of the host that favours the solute most, with a chemical potential, counted from the element at 0 K, of −0.79 eV for Ga, in equilibrium with solid ThPt from the Materials Project. The heat would be 0.32 eV on Pt1, 0.56 eV on Th and 0.97 eV on Pt2, in the growth that favours each. So those differences needn't be site preferences. The Mn prefers the site of Ga to that of Pt1 by 0.19 eV where the host is grown poorest in Ga or Pt, and the site of Ga to that of Th by 0.06 eV where it is poorest in Th. At saturation the heat on Ga is 0.14 eV, with chemical potentials, counted from the elements at 0 K, of −0.02 eV for Mn and −0.79 eV for Ga, in equilibrium with solid ThPt from the Materials Project, solid Mn₃Pt (structure by analogy) and solid ThMn₂Ga₂ from our own calculations. That heat depends on how stable solid Mn₃Pt and solid ThMn₂Ga₂ really are, for which only a predicted structure was used. The higher the heat at saturation, the less dissolves.", "With the Mn on Ga, relaxing moves the nearest atoms: 4 Pt by 0.02 Å outwards on average; 2 Ga by 0.04 Å inwards. The Mn ends 0.06 Å off the site, and as nearest neighbours has 4 Pt at 2.70 to 2.89 Å and 2 Ga at 2.95 Å. By the cell's stress and the host's bulk modulus, each atom of Mn would swell the crystal by 1.8 Å³, or 9% of a mean atom's volume. The Mn has a moment of 4.15 μB. A real solute's may fluctuate or be screened, which this calculation can't show, and its size and heat depend on it. The cell has a net moment of 4.57 μB, along the solute's.", "On Pt1 the Mn would change the volume by +0.0 Å³, has a moment of 3.33 μB, and has 6 Ga at 2.67 Å and 3 Th at 3.06 Å. On Th it would change the volume by −12.2 Å³, has a moment of 4.40 μB, and has 5 Pt at 2.82 to 3.03 Å and 6 Ga at 3.10 to 3.41 Å. On Pt2 it would change the volume by −2.2 Å³, has a moment of 3.08 μB, and has 3 Ga at 2.78 Å and 6 Th at 2.99 to 3.02 Å.", "No site between the atoms was calculated. Each cell was relaxed again after the Mn had been pushed 0.3 Å off its place, so that no symmetry could hold it. That gained no more than 0.02 eV. A lower form may still have been missed. Zero-point motion and the entropy of vibrations are left out.", "The remaining notes are on the crystal's structure and ground state.", "Learned potentials relaxed some other structures of this formula and put them higher, and DFT didn't calculate them, so one may still be lower."]}, "run_times": {"this_property": ["Choice of a supercell: 2 s on 16 vCPUs (AMD EPYC).", "r²SCAN single point, 11 runs: from 82 s (9 atoms, 1,050 k-points) to 19 min (54 atoms, 175 k-points, spin-polarised) on 16 vCPUs (Intel Xeon), summing to 69 min.", "r²SCAN relaxation in a fixed cell, 16 runs (54 atoms, 3×3×3 k-mesh): from 54 s (4 steps) to 13 min (spin-polarised, 5 steps) on 16 vCPUs (Intel Xeon), summing to 92 min.", "Together these used 43 vCPU-hours.", "Its runs, timed or not, include those on the perfect crystal, but not any shared ones behind its elements' energies and its competing phases."]}}